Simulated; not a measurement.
{"formula": "Pd5Te7", "space_group": "C2/m", "property": "relaxed structure and formation energy", "method": {"name": "r²SCAN", "program": "dft", "known_error": "On compounds other than oxides and halides in our tests, it missed measured formation enthalpies by 0.06 eV per atom and volumes by 1.6% on average. Its competing phases and elements may have used any of our builds. Put on one zero, their energies agreed within 0.13 meV per atom in nine of ten, but about one magnetic run in fifty ended in another state."}, "notes": ["A learned potential took the relaxation's first steps, and DFT finished it. No distortion of lower symmetry was looked for, except any that an order of spins or orbitals brings, so the crystal may be unstable against one.", "The values with spin–orbit coupling rest on a further run, with no atom moved. All the others leave it out.", "The hull is built from a list of measured and predicted phases of these elements, in the same method. Most of those were relaxed by a learned potential and then loosely by DFT, which in a few left the potential's cell as it was.", "In our tests the cohesive energies of 22 transition metals missed by 0.4 eV per atom on average, and a compound carries its elements' errors in proportion.", "The states at the Fermi level are averaged over about 0.1 eV.", "A label such as Pd1 counts that element's sites, in the structure's order.", "The formation energy is relative to fcc Pd (ferromagnetic in r²SCAN, unlike the real metal; the moments lower that metal by about 10 meV per Pd atom) and trigonal Te.", "Our list of phases has no other structure of this formula, so none was compared."], "values": {"formation_energy_eV_per_atom": -0.251, "energy_above_hull_meV_per_atom": 103, "cohesive_energy_eV_per_atom": 3.28, "band_gap_eV": 0.0, "states_at_fermi_level_per_eV_per_atom": 0.51, "unenhanced_sommerfeld_coefficient_mJ_per_K2_per_mol_of_atoms": 1.2, "density_g_per_cm3": 8.09, "volume_Å3_per_atom": 24.38, "magnetic_order": "none", "formation_energy_with_spin_orbit_eV_per_atom": -0.244, "band_gap_with_spin_orbit_eV": 0.0, "states_at_fermi_level_with_spin_orbit_per_eV_per_atom": 0.51, "dimensions_of_bonding": 3, "is_polar": false, "nearest_neighbours_Å": {"Pd–Te": 2.65}, "neighbours": {"Pd1": "6 Te (2 at 2.66 and 4 at 2.93 Å)", "Pd2": "6 Te at 2.65 to 2.82 Å [PdTe₆ octahedron, angles 82 to 97°]", "Pd3": "5 Te (2 at 2.65, 2 at 2.73 and 1 at 2.88 Å) [PdTe₅ square pyramid]", "Te1": "4 Pd at 2.82 Å", "Te2": "4 Pd (3 at 2.65 and 1 at 2.66 Å)", "Te3": "3 Pd (2 at 2.70 and 1 at 2.72 Å) and 1 Te at 3.03 Å", "Te4": "5 Pd (2 at 2.73, 1 at 2.88 and 2 at 2.93 Å) and 1 Te at 3.03 Å"}, "shortest_distances_of_other_pairs_Å": {"Pd–Pd": 3.9}, "lowest_mixture_of_other_formulas": [{"formula": "PdTe2", "space_group": "P-3m1", "share_of_atoms": 0.688, "formation_energy_eV_per_atom": -0.334, "structure_is_from": "the Materials Project"}, {"formula": "Pd3Te2", "space_group": "R32", "share_of_atoms": 0.312, "formation_energy_eV_per_atom": -0.398, "structure_is_from": "OQMD"}], "energy_above_that_mixture_meV_per_atom": 103}, "structure": {"cell": {"a": 13.587, "b": 4.015, "c": 11.571, "beta": 112.05}, "sites": [["Pd", "2a", 0, 0, 0], ["Pd", "4i", 0.1094, 0, 0.4251], ["Pd", "4i", 0.3156, 0, 0.1548], ["Te", "2d", 0, 0.5, 0.5], ["Te", "4i", 0.0477, 0, 0.7971], ["Te", "4i", 0.2871, 0, 0.6367], ["Te", "4i", 0.3314, 0, 0.9133]], "relaxed_in": "r²SCAN", "before_relaxation": {"source": "a calculated one from the Alexandria database", "space_group": "C2/m", "cell": {"a": 13.577, "b": 4.056, "c": 11.55, "beta": 111.57}, "sites": [["Pd", "2a", 0, 0, 0], ["Pd", "4i", 0.1098, 0, 0.4258], ["Pd", "4i", 0.3146, 0, 0.1584], ["Te", "2d", 0, 0.5, 0.5], ["Te", "4i", 0.0488, 0, 0.7957], ["Te", "4i", 0.2875, 0, 0.6371], ["Te", "4i", 0.3331, 0, 0.9175]]}}, "notes_on_the_results": {"notes": ["Through its 6 Te, Pd1 shares edges with 8 Pd, and corners with 6 Pd (Pd–Te–Pd 119 to 176°). Through its 6 Te, Pd2 shares edges with 5 Pd, and corners with 5 Pd (Pd–Te–Pd 117 to 180°). Through its 5 Te, Pd3 shares edges with 7 Pd, and corners with 4 Pd (Pd–Te–Pd 117 to 176°).", "No lower state came from starting with parallel or opposed spins."]}, "run_times": {"relaxation_and_ground_state": ["The learned potential PET-MAD, first guess at the structure, which DFT may not use (12 atoms): 18 s on 4 vCPUs (AMD EPYC).", "r²SCAN single point, 7 runs (12 atoms): from 10 s (135 k-points, light settings) to 1.8 min (135 k-points, spin-polarised, light settings) on 4 vCPUs, summing to 4.2 min.", "r²SCAN single point, 5 runs (12 atoms): from 9 s to 13 s (both of those: 135 k-points, spin-polarised, light settings) on 16 vCPUs (AMD EPYC), summing to 52 s.", "r²SCAN single point (24 atoms, 72 k-points, spin-polarised, light settings): 3 s on one H100 GPU.", "r²SCAN relaxation (12 atoms, 144 k-points, 7 steps): 25 s on 16 vCPUs (AMD EPYC).", "r²SCAN single point with band energies (12 atoms, 180 k-points, bands at 236 k-points): 83 s on 16 vCPUs (Intel Xeon).", "r²SCAN single point with density of states (12 atoms, 100 k-points, 800-point k-mesh for the density of states): 16 s on 16 vCPUs (AMD EPYC).", "r²SCAN+SOC single point with density of states (12 atoms, 100 k-points, 800-point k-mesh for the density of states): 52 s on 16 vCPUs (AMD EPYC).", "Together these used 79 vCPU-minutes and 3 s of an H100."]}}